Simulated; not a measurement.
{"guest": "F", "face": "C54-TiSi₂(131)", "about": "F on the face and between the atoms under it. That bears on whether it gathers at the face of a growing film of TiSi2, or is buried in it. The face was cut from the crystal with a = 4.81, b = 8.27, c = 8.54 Å, with Si and Ti outermost.", "coverage": "4 F atoms in the cell, or 5.4 on each nm². One goes under the face while the others stay on their sites.", "method": "Plane-wave PAW DFT in VASP 6.6.1, with its usual datasets at 450 eV. rev-vdW-DF2 made the structures, from the proposals of the learned potential PET-MAD. RPBE, BEEF-vdW and r²SCAN+rVV10 are single points on those, with all lengths scaled to each one's own lattice. The face is an ideal one, in a small cell with no other defect, and energies are electronic unless they say otherwise. The slab is Ti20Si40, 9.8 Å thick with its lowest 18 atoms held, in a cell of 0.74 nm² by 23.3 Å. Its k-mesh is 3×2 shifted for structures and 4×4 shifted for energies, which are extrapolated from a Gaussian smearing of 0.2 eV, and have a dipole correction. The slab's runs have no spin, and each state was tested for a magnet from one start in rev-vdW-DF2. Against rev-vdW-DF2's, lengths are +0.7% in RPBE, -0.1% in BEEF-vdW, -0.4% in r²SCAN+rVV10. A depth is measured from the surface that a ball of radius 4 Å traces as it rolls over the film's nuclei. An atom is on the face where that is negative, shallow down to 2.15 Å, and deep from there to 4.3 Å.", "search": "PET-MAD relaxed 64 layers on the lone atom's sites, and DFT 3 of them. The layer is the lowest whose atoms all stay apart and on the face. The atom that goes under is PET-MAD's most weakly bound, among those whose removal moves no other by over 0.9 Å, if there are any. PET-MAD relaxed 480 starts of that atom, on the face and under it, and found 86 minima that leave the other atoms on their sites. DFT relaxed the lowest few of each zone. A zone's state is the lowest that ended there. Any structure in which whole planes of the film had slid was set aside, even if lower, since these values are for the unfaulted film. PET-MAD then tried 96 bands between near minima, and 48 pushes of the atom. A top is the highest saddle that DFT converged on the lowest route that was found between two states, and was followed down on both sides. A route may begin at any site on the face whose depth is less than −0.8 Å, since moves along the face are taken to be easier. A lower state or route may exist, and a hop this near the face needn't have the bulk's barrier. Last, as a test, each buried state with a film atom over 0.6 Å off its clean site was shaken at random, by about 0.08 Å an atom, and relaxed again. One such shake can miss an unstable state.", "known_errors": ["Our check against measurements, mostly quoted ones, had only lone atoms in pure metals, with no halogen and only two on a lattice site. It added the interstitials' zero-point energies. For the deepest H's energy against the enthalpy of solution in the bulk, in 14 cases (H), rev-vdW-DF2 was off by a mean 0.11 eV (24% of their mean size), and by 21% in the changes between them, which met our mark. The first figure is 42% in RPBE, 52% in BEEF-vdW and 23% in r²SCAN+rVV10. For the face's state against the deepest, beside the enthalpy of segregation, in 15 cases (C, S, Si and H), rev-vdW-DF2 was off by a mean 0.29 eV (23% of their mean size), and by 56% in the changes between them, which missed our mark. The first figure is 25% in RPBE, 25% in BEEF-vdW and 30% in r²SCAN+rVV10. Those on a lattice site were off by 0.70 eV (50%) and 0.75 eV (79%), against measurements that we had marked beforehand as weak.", "For the barriers against measured ones, most of which are of diffusion in the bulk and were set beside the inner hop's, in 15 cases (C, H, N and O), rev-vdW-DF2 was off by a mean 0.24 eV (18% of their mean size), and by 34% in the changes between them, which missed our mark. The first figure is 17% in RPBE, 19% in BEEF-vdW and 19% in r²SCAN+rVV10.", "In random samples, the differences between a case's states and tops moved by a mean 0.01 eV (1% of their mean size) and at most 0.10 eV, in 174 cases, with two more k-points each way in rev-vdW-DF2. Lone atoms' formation energies then moved by a mean 0.01 eV (1% of their mean size) and at most 0.14 eV, in 171 cases. The Bader charges' grid wasn't tested.", "Our DFT code, a second code with its own datasets, differed on the energies between states and tops by a mean 0.02 eV (1% of their mean size) and at most 0.14 eV, in 122 cases, and in r²SCAN+rVV10 by a mean 0.02 eV (1% of their mean size) and at most 0.15 eV, in 122 cases. It didn't repeat the formation energies.", "On lattice sites, a larger slab moved those differences in rev-vdW-DF2 by a mean 0.11 eV (13% of their mean size) and at most 0.53 eV, in 18 cases, and the formation energies by a mean 0.09 eV (5% of their mean size) and at most 0.59 eV, in 20 cases.", "Between the atoms, a larger slab moved those differences in rev-vdW-DF2 by a mean 0.08 eV (4% of their mean size) and at most 0.37 eV, in 9 cases, and the formation energies by a mean 0.05 eV (4% of their mean size) and at most 0.20 eV, in 9 cases.", "With three times the starts, on the same potential, 1 of 119 states and 1 of 15 tops were new or over 0.05 eV lower."], "states": {"on the face": {"mean_formation_energy_eV": {"from": "HF less ½ H2, in the gas", "rev-vdW-DF2": -1.55, "RPBE": -1.29, "BEEF-vdW": -1.5, "r²SCAN+rVV10": -1.64, "range": "0.35 eV, 23% of their mean size", "signs": "agree"}, "in_rev-vdW-DF2": {"depth_Å": -1.69, "height_over_the_clean_face's_outermost_atoms_Å": 1.21, "nearest_neighbours_Å": {"Si": [1.74]}, "nearest_other_guest_Å": 2.84, "bader_charge_e": -0.84, "largest_move_of_a_film_atom_Å": 0.48, "strain_energy_of_the_film_without_its_guests_on_the_structures_mesh_eV": 0.7, "wavenumbers_cm-1": "134 192 459", "it_and_its_neighbours_Å": "F 0.00 0.00 1.21; Si -0.85 0.76 -0.11; F 2.27 1.70 1.02; F 2.67 -3.92 1.98; F -3.41 0.67 1.92"}}, "shallow": {"energy_over_that_on_the_face_eV": {"rev-vdW-DF2": 2.29, "RPBE": 2.59, "BEEF-vdW": 2.58, "r²SCAN+rVV10": 2.42, "range": "0.30 eV, 12% of their mean size", "signs": "agree"}, "in_rev-vdW-DF2": {"depth_Å": 0.96, "height_over_the_clean_face's_outermost_atoms_Å": -0.89, "nearest_neighbours_Å": {"Si": [1.98], "Ti": [2.08, 2.11]}, "nearest_other_guest_Å": 3.72, "bader_charge_e": -0.89, "largest_move_of_a_film_atom_Å": 1.21, "strain_energy_of_the_film_without_its_guests_on_the_structures_mesh_eV": 2.22, "wavenumbers_cm-1": "185 290 374", "it_and_its_neighbours_Å": "F 0.00 0.00 -0.89; Si -1.24 -0.41 0.60; Ti 0.37 0.17 -2.93; Ti 0.53 1.60 0.38; F -2.32 2.82 1.13; F -1.81 -3.36 2.00; F 0.62 2.16 2.07"}}, "deep": {"energy_over_that_on_the_face_eV": {"rev-vdW-DF2": 2.96, "RPBE": 3.16, "BEEF-vdW": 3.25, "r²SCAN+rVV10": 3.04, "range": "0.29 eV, 9% of their mean size", "signs": "agree"}, "in_rev-vdW-DF2": {"depth_Å": 3.04, "height_over_the_clean_face's_outermost_atoms_Å": -3.39, "nearest_neighbours_Å": {"Si": [1.88], "Ti": [2.01, 2.1]}, "nearest_other_guest_Å": 5.53, "bader_charge_e": -0.91, "largest_move_of_a_film_atom_Å": 1.11, "strain_energy_of_the_film_without_its_guests_on_the_structures_mesh_eV": 2.38, "wavenumbers_cm-1": "225 302 418", "it_and_its_neighbours_Å": "F 0.00 0.00 -3.39; Si -0.98 -0.53 -1.88; Ti 0.88 0.07 -5.20; Ti 0.91 1.50 -2.23; F 2.36 2.00 1.19; F 2.93 -3.81 2.06; F -3.36 0.94 2.06"}}}, "barriers": {"rates": "By transition-state theory for one atom, at kT/h over the highest in free energy of the top and the two states, with no tunnelling or count of equivalent paths. Only that atom vibrates, harmonically and as in rev-vdW-DF2, with modes under 50 cm⁻¹ raised to that. At a top it has the two modes across its own motion.", "°C": [200, 300, 400], "from the face to the shallow state": {"route": "PET-MAD's route has 2 saddles, of which DFT tried the highest 2. DFT tried the tops of 2 routes.", "inward": {"barrier_eV": {"rev-vdW-DF2": 2.49, "RPBE": 2.64, "BEEF-vdW": 2.65, "r²SCAN+rVV10": 2.62, "range": "0.16 eV, 6% of their mean size"}, "rev-vdW-DF2_zero_point_change_to_the_top_eV": -0.01, "rev-vdW-DF2_prefactor_at_300_°C_per_s": "2.9e+12", "log10_rate_constant_per_s": {"rev-vdW-DF2": [-14.0, -9.4, -6.1], "RPBE": [-15.6, -10.7, -7.3], "BEEF-vdW": [-15.7, -10.8, -7.3], "r²SCAN+rVV10": [-15.4, -10.6, -7.1], "range": [1.7, 1.4, 1.2]}}, "outward": {"barrier_eV": {"rev-vdW-DF2": 0.2, "RPBE": 0.05, "BEEF-vdW": 0.08, "r²SCAN+rVV10": 0.2, "range": "0.15 eV, 113% of their mean size"}, "rev-vdW-DF2_zero_point_change_to_the_top_eV": -0.01, "rev-vdW-DF2_prefactor_at_300_°C_per_s": "4.5e+12", "log10_rate_constant_per_s": {"rev-vdW-DF2": [10.7, 11.0, 11.3], "RPBE": [12.2, 12.3, 12.4], "BEEF-vdW": [11.9, 12.1, 12.2], "r²SCAN+rVV10": [10.6, 10.9, 11.2], "range": [1.6, 1.4, 1.2]}}, "top_in_rev-vdW-DF2": {"depth_Å": 0.06, "height_over_the_clean_face's_outermost_atoms_Å": -0.42, "nearest_neighbours_Å": {"Si": [1.87], "Ti": [1.98]}, "nearest_other_guest_Å": 3.0, "bader_charge_e": -0.9, "largest_move_of_a_film_atom_Å": 1.31, "strain_energy_of_the_film_without_its_guests_on_the_structures_mesh_eV": 2.12, "wavenumbers_cm-1": "255 431", "it_and_its_neighbours_Å": "F 0.00 0.00 -0.42; Si 1.26 -1.12 0.40; Ti -0.79 1.74 0.12; F -3.41 2.84 1.16; F -2.79 -2.97 1.98; F -0.84 1.71 1.91"}, "minima_on_its_two_sides_in_rev-vdW-DF2": {"outer": {"is": "on the face", "depth_Å": -1.66, "eV_against_the_top_on_the_structures_mesh": -1.86}, "inner": {"is": "with one of the film's atoms moved by over 1.5 Å", "depth_Å": 0.7, "eV_against_the_top_on_the_structures_mesh": -0.19}}}, "from the shallow state to the deep state": {"route": "PET-MAD's route has 4 saddles, of which DFT tried the highest 1.", "inward": {"no_single_barrier_or_rate": "On PET-MAD the route passes a minimum 0.4 eV under this state, at a depth of 0.5 Å, from which it has to climb 2.2 eV. If it is that deep, it would hold the atom, and the top's height wouldn't give the time that this way takes.", "top_over_this_state_eV": {"rev-vdW-DF2": 1.88, "RPBE": 1.82, "BEEF-vdW": 1.92, "r²SCAN+rVV10": 1.98, "range": "0.16 eV, 8% of their mean size"}}, "outward": {"barrier_eV": {"rev-vdW-DF2": 1.2, "RPBE": 1.25, "BEEF-vdW": 1.25, "r²SCAN+rVV10": 1.36, "range": "0.16 eV, 13% of their mean size"}, "rev-vdW-DF2_zero_point_change_to_the_top_eV": -0.01, "rev-vdW-DF2_prefactor_at_300_°C_per_s": "4.9e+12", "log10_rate_constant_per_s": {"rev-vdW-DF2": [0.0, 2.2, 3.8], "RPBE": [-0.5, 1.8, 3.5], "BEEF-vdW": [-0.5, 1.8, 3.5], "r²SCAN+rVV10": [-1.7, 0.8, 2.6], "range": [1.7, 1.4, 1.2]}}, "top_in_rev-vdW-DF2": {"depth_Å": 2.89, "height_over_the_clean_face's_outermost_atoms_Å": -3.27, "nearest_neighbours_Å": {"Si": [1.74], "Ti": [2.04, 2.11]}, "nearest_other_guest_Å": 5.91, "bader_charge_e": -0.98, "largest_move_of_a_film_atom_Å": 0.73, "strain_energy_of_the_film_without_its_guests_on_the_structures_mesh_eV": 2.35, "wavenumbers_cm-1": "338 399", "it_and_its_neighbours_Å": "F 0.00 0.00 -3.27; Si 1.22 0.70 -2.24; Ti -1.89 0.55 -2.72; Ti 0.27 -1.84 -2.27; F 3.87 3.20 1.19; F -3.90 -2.64 2.06; F -1.82 2.04 1.96"}, "minima_on_its_two_sides_in_rev-vdW-DF2": {"outer": {"is": "with one of the film's atoms moved by over 1.5 Å", "depth_Å": 0.71, "eV_against_the_top_on_the_structures_mesh": -1.89}, "inner": {"is": "with one of the film's atoms moved by over 1.5 Å", "depth_Å": 2.89, "eV_against_the_top_on_the_structures_mesh": -0.57}}}}, "doubts": ["Some of these results are doubtful; see the notes after them."], "notes_on_the_results": {"doubts": ["The deep state isn't the lowest that was found. A structure with one of the film's atoms moved by over 1.5 Å lies 0.43 eV lower, in rev-vdW-DF2 on the structures' mesh, and such structures weren't sought for themselves."]}, "run_times": ["rev-vdW-DF2 single points on a crystal at several volumes in VASP (6 atoms): 784 s on 16 vCPUs (AMD EPYC).", "RPBE single points on a crystal at several volumes in VASP (6 atoms): 281 s on 16 vCPUs (AMD EPYC).", "BEEF-vdW single points on a crystal at several volumes in VASP (6 atoms): 917 s on 16 vCPUs (AMD EPYC).", "r²SCAN+rVV10 single points on a crystal at several volumes in VASP (6 atoms): 1,004 s on 16 vCPUs (AMD EPYC).", "a search with the learned potential PET-MAD, 9 runs (60 to 64 atoms): 15 to 3,516 s each on 16 vCPUs (AMD EPYC, Intel Xeon).", "rev-vdW-DF2 relaxation of a slab in VASP, with the learned potential PET-MAD choosing the steps, 23 runs (60 to 64 atoms): 366 to 3,227 s each on 16 vCPUs (AMD EPYC, Intel Xeon).", "rev-vdW-DF2 single point on a slab in VASP, with Bader's charges by critic2, 9 runs (60 to 64 atoms): 597 to 3,656 s each on 16 vCPUs (AMD EPYC, Intel Xeon).", "RPBE, BEEF-vdW and r²SCAN+rVV10 single points on a slab in VASP, 6 runs (60 to 64 atoms): 2,307 to 5,574 s each on 16 vCPUs (AMD EPYC).", "rev-vdW-DF2 test for spin in VASP (60 atoms): 1,679 s on 16 vCPUs (Intel Xeon).", "rev-vdW-DF2 test for spin, force constants of a guest, and single point without it in VASP, 5 runs (64 atoms): 2,071 to 4,842 s each on 16 vCPUs (AMD EPYC).", "rev-vdW-DF2 search for a saddle in VASP, with the learned potential PET-MAD choosing the steps, 4 runs (64 atoms): 1,466 to 2,597 s each on 16 vCPUs (AMD EPYC).", "rev-vdW-DF2 relaxations from a saddle's two sides in VASP, with the learned potential PET-MAD choosing the steps, 2 runs (64 atoms): 5,393 to 7,054 s each on 16 vCPUs (AMD EPYC).", "rev-vdW-DF2 band between two minima in VASP, with the learned potential PET-MAD choosing the steps, 2 runs (64 atoms): 11,014 to 17,357 s each on 32 vCPUs (AMD EPYC).", "rev-vdW-DF2 relaxation of a molecule, and its single points in four functionals, in VASP, 2 runs (2 atoms): 132 to 278 s each on 16 vCPUs (AMD EPYC, Intel Xeon)."]}